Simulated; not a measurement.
{"formula": "Pt4Cu7Au", "space_group": "P-3m1", "property": "plasma frequency and Fermi velocity", "method": {"name": "r²SCAN", "program": "The DFT code and BoltzTraP2 26.3.1", "known_error": "In our tests on 28 metals, its plasma frequencies missed the measured ones by 13% in the median and were mostly too high, most of all in the magnets Fe and FeSn, at 1.7 and 2.6 times the measured."}, "notes": ["BoltzTraP2 interpolated the bands from 362 irreducible k-points. The sums over the Fermi surface are at 300 K, without spin–orbit coupling. The plasma frequency is Drude's, unscreened. All electrons are taken to have one mean free path λ, which isn't calculated. Correlations that make electrons heavier are left out."], "values": {"plasma_frequency_eV": 6.76, "rms_fermi_velocity_1e5_m_per_s": 8.18, "resistivity_times_mean_free_path_1e-16_ohm_m2": 9.0, "lowest_plasma_frequency_eV": 4.45, "highest_plasma_frequency_eV": 7.66, "resistivity_times_mean_free_path_along_best_axis_1e-16_ohm_m2": 7.03, "resistivity_times_mean_free_path_along_worst_axis_1e-16_ohm_m2": 20.4}, "structure": {"cell": {"a": 2.716, "c": 25.384}, "sites": [["Pt", "2d", "1/3", "2/3", 0.0838], ["Pt", "2d", "1/3", "2/3", 0.3286], ["Cu", "1a", 0, 0, 0], ["Cu", "2c", 0, 0, 0.2442], ["Cu", "2d", "1/3", "2/3", 0.5877], ["Cu", "2d", "1/3", "2/3", 0.8319], ["Au", "1b", 0, 0, 0.5]], "relaxed_in": "r²SCAN", "starting_structure": "a calculated one from the Alexandria database"}, "ground_state": {"method": "r²SCAN", "program": "dft", "energy_above_hull_meV_per_atom": 54, "magnetic_order": "none"}, "notes_on_the_results": {"notes": ["The plasma frequency is 7.66 eV in the ab plane and 4.45 along c, with a root mean square of 6.76. On their own k-mesh, these sums have 0.35 states per eV and atom at the Fermi level.", "The resistivity times λ is 7.03 × 10⁻¹⁶ Ω m² in the ab plane and 20.4 along c, with a harmonic mean of 9.00."]}, "run_times": {"this_property": ["r²SCAN single point with band energies, 5 runs (12 atoms, 392 k-points): from 12 s (bands at 61 k-points) to 64 s (bands at 362 k-points) on 16 vCPUs (Intel Xeon), summing to 2.4 min.", "BoltzTraP2, band interpolation and Boltzmann transport, 3 runs (12 atoms): from 15 s (15 bands, 61 irreducible k-points) to 18 s (16 bands, 147 irreducible k-points) on 4 vCPUs (Intel Xeon), summing to 49 s.", "Together these used 42 vCPU-minutes."]}}